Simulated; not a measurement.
{"formula": "Y2MoRu5B2", "space_group": "P4/mbm", "property": "plasma frequency and Fermi velocity", "method": {"name": "r²SCAN", "program": "The DFT code and BoltzTraP2 26.3.1", "known_error": "In our tests on 28 metals, its plasma frequencies missed the measured ones by 13% in the median and were mostly too high, most of all in the magnets Fe and FeSn, at 1.7 and 2.6 times the measured."}, "notes": ["BoltzTraP2 interpolated the bands from 524 irreducible k-points. The sums over the Fermi surface are at 300 K, without spin–orbit coupling. The plasma frequency is Drude's, unscreened. All electrons are taken to have one mean free path λ, which isn't calculated. Correlations that make electrons heavier are left out."], "values": {"plasma_frequency_eV": 3.58, "rms_fermi_velocity_1e5_m_per_s": 3.74, "resistivity_times_mean_free_path_1e-16_ohm_m2": 15.6, "lowest_plasma_frequency_eV": 2.86, "highest_plasma_frequency_eV": 4.7, "resistivity_times_mean_free_path_along_best_axis_1e-16_ohm_m2": 9.26, "resistivity_times_mean_free_path_along_worst_axis_1e-16_ohm_m2": 23.6}, "structure": {"cell": {"a": 9.583, "c": 3.089}, "sites": [["Y", "4g", 0.1751, 0.6751, 0], ["Mo", "2a", 0, 0, 0], ["Ru", "2c", 0, 0.5, 0.5], ["Ru", "8j", 0.0697, 0.2154, 0.5], ["B", "4g", 0.3799, 0.8799, 0]], "relaxed_in": "r²SCAN", "starting_structure": "a calculated one from the Alexandria database"}, "ground_state": {"method": "r²SCAN", "program": "dft", "energy_above_hull_meV_per_atom": 0, "magnetic_order": "none"}, "notes_on_the_results": {"notes": ["The plasma frequency is 2.86 eV in the ab plane and 4.70 along c, with a root mean square of 3.58. On their own k-mesh, these sums have 0.50 states per eV and atom at the Fermi level.", "The resistivity times λ is 23.6 × 10⁻¹⁶ Ω m² in the ab plane and 9.26 along c, with a harmonic mean of 15.6."]}, "run_times": {"this_property": ["r²SCAN single point with band energies, 7 runs (20 atoms, 144 k-points): from 8 s (bands at 42 k-points) to 70 s (bands at 524 k-points) on 16 vCPUs, summing to 4.2 min.", "BoltzTraP2, band interpolation and Boltzmann transport, 4 runs (20 atoms, 15 bands): from 4 s (210 irreducible k-points) to 7 s (524 irreducible k-points) on 4 vCPUs (AMD EPYC), summing to 21 s.", "Together these used 68 vCPU-minutes."]}}